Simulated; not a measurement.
{"formula": "Ca5Si2Sb", "space_group": "I4/mcm", "property": "Bader charges", "method": {"name": "r²SCAN, with Bader's analysis of the density", "program": "our DFT code", "known_error": "In our tests on over 100 crystals, our DFT code's and VASP's mean charges of an element differed by 0.01 e in the median, and by about 0.3 e at most, in perchlorates, where our DFT code's match a calculation with all the electrons."}, "notes": ["A Bader charge is not an oxidation state: in a salt it's usually smaller, and in an alloy it also counts how the atoms share the space.", "Our own script averages the atoms' charges, and gives any maximum of the density on a bond between two like atoms of a non-metal or metalloid to those atoms.", "Electrons between the atoms, as in an electride, count as an atom's unless the density has a maximum there.", "The values leave out spin–orbit coupling."], "caution": "The crystal's structure or ground state is in some doubt; see the notes after the results.", "structure": {"cell": {"a": 7.772, "c": 14.745}, "sites": [["Ca", "4c", 0, 0, 0], ["Ca", "16l", 0.1706, 0.6706, 0.1395], ["Si", "8h", 0.3859, 0.8859, 0], ["Sb", "4a", 0, 0, 0.25]], "relaxed_in": "r²SCAN", "starting_structure": "a calculated one from the Alexandria database"}, "values": {"mean_charges_e": {"Ca": 1.31, "Si": -1.98, "Sb": -2.28}, "mean_basin_volumes_Å3": {"Ca": 16.3, "Si": 38.9, "Sb": 56.5}, "electrons_outside_the_atoms_per_formula_unit": 0.33}, "ground_state": {"method": "r²SCAN", "program": "our DFT code", "energy_above_hull_meV_per_atom": 0, "magnetic_order": "ferromagnetic", "kind_of_order_is_decided_in_this_method": false}, "notes_on_the_results": {"notes": ["The density has maxima away from the nuclei, whose 0.33 electrons per formula unit belong to no atom.", "The basins leave out 3% of the cell, where the density is under 0.001 electrons per bohr³ or belongs to no atom.", "The remaining notes are on the crystal's structure and ground state.", "The magnetic order is undecided, since a rougher run with opposed spins, which are slight within the atomic spheres, ended near or below parallel spins and wasn't followed up. DFT often gives a metal weak moments that the real one lacks, so this one's may not be real."]}, "run_times": {"this_property": ["Our DFT code, r²SCAN single point with Bader charges, 2 runs (16 atoms, 200 k-points, spin-polarised): 42 to 43 s each on 16 vCPUs (AMD EPYC)."]}}